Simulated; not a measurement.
{"formula": "YPd2Ga3", "space_group": "Cmcm", "property": "plasma frequency and Fermi velocity", "method": {"name": "r²SCAN", "program": "The DFT code and BoltzTraP2 26.3.1", "known_error": "In our tests on 28 metals, its plasma frequencies missed the measured ones by 13% in the median and were mostly too high, most of all in the magnets Fe and FeSn, at 1.7 and 2.6 times the measured."}, "notes": ["BoltzTraP2 interpolated the bands from 1134 irreducible k-points. The sums over the Fermi surface are at 300 K, without spin–orbit coupling. The plasma frequency is Drude's, unscreened. All electrons are taken to have one mean free path λ, which isn't calculated. Correlations that make electrons heavier are left out."], "values": {"plasma_frequency_eV": 4.09, "rms_fermi_velocity_1e5_m_per_s": 4.7, "resistivity_times_mean_free_path_1e-16_ohm_m2": 15.4, "lowest_plasma_frequency_eV": 3.63, "highest_plasma_frequency_eV": 4.65, "resistivity_times_mean_free_path_along_best_axis_1e-16_ohm_m2": 12.5, "resistivity_times_mean_free_path_along_worst_axis_1e-16_ohm_m2": 18.5}, "structure": {"cell": {"a": 9.379, "b": 8, "c": 5.671}, "sites": [["Y", "4c", 0, 0.156, 0.25], ["Pd", "8e", 0.2754, 0, 0], ["Ga", "4c", 0, 0.5271, 0.25], ["Ga", "8g", 0.1538, 0.7859, 0.25]], "relaxed_in": "r²SCAN", "starting_structure": "a calculated one from the Alexandria database"}, "ground_state": {"method": "r²SCAN", "program": "dft", "energy_above_hull_meV_per_atom": 85, "magnetic_order": "none"}, "notes_on_the_results": {"notes": ["The plasma frequency is 4.65 eV along a, 3.94 along b and 3.63 along c, with a root mean square of 4.09. On their own k-mesh, these sums have 0.51 states per eV and atom at the Fermi level.", "The resistivity times λ is 12.5 × 10⁻¹⁶ Ω m² along a, 16.5 along c and 18.5 along b, with a harmonic mean of 15.4.", "The remaining notes are on the crystal's structure and ground state.", "Another structure of this formula, one built by analogy with a form of CePd₂Ga₃, in space group P6/mmm, lies 78 meV per atom below the crystal."]}, "run_times": {"this_property": ["r²SCAN single point with band energies, 7 runs (12 atoms, 200 k-points): from 8 s (bands at 168 k-points) to 56 s (bands at 1,134 k-points) on 16 vCPUs, summing to 2.9 min.", "BoltzTraP2, band interpolation and Boltzmann transport, 4 runs (12 atoms, 8 bands): from 5 s (75 irreducible k-points) to 13 s (1,134 irreducible k-points) on 4 vCPUs (AMD EPYC), summing to 33 s.", "Together these used 49 vCPU-minutes."]}}